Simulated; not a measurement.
{"formula": "MgZnS2", "space_group": "P-4m2", "property": "point defect", "of": {"defect": "interstitial Mg"}, "method": {"name": "r²SCAN supercell at one k-point, searched from several starting structures in PBEsol, corrected for its size, and set against HSE06's band edges", "program": "VASP 6.6.1, with our DFT code for the band edges and the permittivity, and pydefect 0.10.1 for the correction", "known_error": "This sort of defect wasn't checked systematically, but donors' levels deeper than 0.1 eV were 0.4 eV from measured ones on average, and anion vacancies' 0.6 eV; formation energies were 0.5 eV off for Schottky and Frenkel pairs, nearly all in halides, and a like calculation of neutral oxygen vacancies was 0.8 eV off."}, "notes": ["Charges from +2 to 0 were calculated, in a supercell of 48 atoms whose images lie 10.3 Å apart. There, at one mean-value k-point, away from Γ, VASP relaxed seven defect structures with PBEsol, and then, with r²SCAN, the best at each charge that the defect held. A relaxation stops, often at its first step in the second functional, once it is predicted to gain under 4 meV more in the first or 8 meV in the second, and that gain is counted. One that runs out of steps may have up to 50 meV left. The size correction (after Kumagai and Oba) uses a static permittivity of 7.2 to 7.5 by axis.", "Only its likeliest places were calculated, so a lower one may have been missed. Only the nearest neighbours are listed, so longer bonds may be left out. HSE06 often makes so wide a gap too narrow, by a few tenths of an eV or, in the widest, by over 2 eV, so levels may lie further from one edge or both than is given, and one just inside the true gap may be missed. The edges' error also passes into the formation energies of charged states, and of those with a shallow or localised carrier.", "The remaining notes are on the crystal's structure and ground state.", "The gap in r²SCAN is typically 20 to 30% too narrow, by our tests."], "caution": "Some of these results are doubtful; see the notes after them.", "structure": {"cell": {"a": 3.901, "c": 5.545}, "sites": [["Mg", "1a", 0, 0, 0], ["Zn", "1c", 0.5, 0.5, 0.5], ["S", "2g", 0, 0.5, 0.2626]], "relaxed_in": "r²SCAN", "starting_structure": "a calculated one from the Materials Project"}, "values": {"host_band_gap_eV": 3.81, "stable_charges": null, "transition_levels": [{"charges": "+2/+1", "above_valence_band_eV": null, "below_conduction_band_eV": null}, {"charges": "+1/0", "above_valence_band_eV": null, "below_conduction_band_eV": null}], "formation_energy_with_fermi_level_at_valence_band_top_eV": {"+2": -2.28, "+1": null, "0": 3.9}, "formation_energy_with_fermi_level_in_mid_gap_eV": null, "growth_for_these_energies": {"favours_the_defect": "most", "chemical_potentials_from_elements_at_0_K_eV": {"Mg": -1.39}, "in_equilibrium_with": ["the phases into which the crystal would decompose, in its place", "elemental Zn", "solid MgS from the Materials Project", "solid ZnS from the Materials Project"]}, "opposite_growth": {"chemical_potentials_from_elements_at_0_K_eV": {"Mg": -3.35}, "in_equilibrium_with": ["the phases into which the crystal would decompose, in its place", "elemental S", "solid MgS from the Materials Project"], "adds_to_formation_energy_eV": 1.96}, "unpaired_electrons": {"+2": 0, "+1": 1, "0": 0}}, "ground_state": {"method": "r²SCAN", "program": "our DFT code", "energy_above_hull_meV_per_atom": 31, "magnetic_order": "none"}, "notes_on_the_results": {"notes": ["Aligned by the mean electrostatic potential, HSE06's valence-band top lies 0.46 eV below r²SCAN's, and its conduction-band bottom 0.13 eV above r²SCAN's, whose gap is 3.22 eV with the supercell's settings. Unless it is said below, a deep level stays put while those edges move, so its depth changes by that edge's shift.", "The charges' crossing (+2/0) lies 3.09 eV above the valence-band top.", "At a charge of +2, it has 4 S at 2.34 Å. At a charge of 0, it has 4 S at 2.41 to 2.61 Å and 1 Zn at 2.51 Å, and one Zn atom has moved 0.9 Å off its site. At a charge of +1 the defect has the localised electron. 39% of its orbital is on one Zn, with 46% in all on four S nearby. The Zn's 4 bonds to S, of 2.27 to 2.50 Å, lengthen by between 0.04 and 0.60 Å. The Zn moves 0.19 Å relative to those neighbours.", "These energies put the crystal 31 meV per atom above its competing phases of other formulas, so it is taken as level with them, which narrows the chemical potentials' range or fixes them. From its element at 0 K, whatever else that would form, it costs 1.39 eV less.", "The following capture's numbers are only for information, and aren't settled, since the energy of one of its two charges isn't. At a charge of +1 the defect can capture a hole from the valence-band top, which frees 2.70 eV. The atoms then move, by 5.7 amu^½ Å in mass-weighted distance, and give 1.40 eV to phonons, so the emission peaks at 1.30 eV. Of that relaxation, 0.14 eV is the correction for the cell's size, mostly for the ions' polarisation beyond it. The motion and its forces are only those within the cell. By the forces that set off that motion, the phonons' mean energy is 25 meV, and so the Huang–Rhys factor is 55. That makes the band 0.44 eV wide at half its height in the cold, and 0.66 eV at 300 K. The two states' parabolas cross 0.30 eV up, which is the classical barrier to capture without light. Any error in HSE06's gap passes into these energies.", "No run was made at a negative charge, since the search stops where PBEsol shows no level of the defect's own for more electrons, so such a state isn't ruled out.", "At a charge of +1 the electron is loosely trapped. In our tests such ones came out up to 1.1 eV deeper than in HSE06, so that charge's energy and levels aren't settled. That charge may be the lowest in mid-gap, so the energy there isn't settled.", "These numbers aren't settled, and are only for information. The charges that came out stable are +2, +1 and 0. With the Fermi level at the valence-band top, the formation energy came out at 0.42 eV at a charge of +1. A localised carrier's energy is from an orbital of the distorted cell without it, and moves with its band edge from r²SCAN to HSE06. Counted from the valence-band top, the runs put the level (+2/+1) at 2.70 eV and the level (+1/0) at 3.48 eV. In mid-gap the formation energy came out at 1.53 eV.", "With the Fermi level less than 1.14 eV above the valence-band top its energy is below zero, so it would form until it had pushed the Fermi level back."]}, "run_times": {"this_property": ["Our DFT code, r²SCAN single point (4 atoms, 96 k-points): 4 s on 4 vCPUs (AMD EPYC).", "Our DFT code, HSE06 single point (4 atoms, 64 k-points): 4 s on 16 vCPUs (AMD EPYC).", "Our DFT code, r²SCAN single point with band energies (4 atoms, 216 k-points, bands at 4 k-points): 5 s on 4 vCPUs (Intel Xeon 6975P-C).", "Our DFT code, r²SCAN DFPT Γ-point phonons, permittivity and Born charges with their ground state (4 atoms, 96 k-points, further k-points of its own for the field's response): 24 s on 4 vCPUs (Intel Xeon 6975P-C).", "pydefect, finite-size charge corrections, 9 runs: 2 to 5 s each on 4 vCPUs, summing to 21 s.", "Its runs, timed or not, include those on the perfect crystal, and any on an element, but not those behind its hull of competing phases."]}}